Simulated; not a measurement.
{"formula": "MgNiCrO(PO4)2", "space_group": "Pnma", "property": "magnetic ground state among collinear orders", "method": {"name": "r²SCAN+U (U = 2.4 eV on Ni and 1 eV on Cr)", "program": "dft", "known_error": "On oxides and halides with a U in our tests, it told rightly whether a magnet has a net moment or is an antiferromagnet in 158 of 184, missed measured ordered moments by 0.3 μB on average, and gave an order to 10 of 11 that really have none. Its competing phases and elements may have used any of our builds. Put on one zero, their energies agreed within 0.13 meV per atom in nine of ten, but about one magnetic run in fifty ended in another state."}, "notes": ["The moments are spins alone, and a site's is that within a sphere whose radius is about 0.4 of its atom's shortest bond.", "A label such as O2 counts that element's sites, in the structure's order.", "In our tests on oxides, the gap in r²SCAN with a U missed measured ones by 0.5 eV on average, and was about as often too wide as too narrow."], "caution": "Some of these results are doubtful; see the notes after them.", "values": {"magnetic_order": "ferrimagnetic", "kind_of_order_is_decided_in_this_method": true, "net_moment_μB_per_formula_unit": 0.0, "site_moments_μB": {"Ni": 1.71, "Cr": -1.64, "O2": 0.21, "O5": 0.05}, "list_of_orders": [{"order": "the ground state's order (spins opposed in none of the Ni–Ni pairs at 3.10 Å, all of the Cr–Ni pairs at 3.44 Å, none of the Cr–Cr pairs at 4.97 Å and all of the Cr–Ni pairs at 5.63 Å)", "energy_meV_per_magnetic_atom": -55}, {"order": "spins opposed in none of the Ni–Ni pairs at 3.10 Å, all of the Cr–Ni pairs at 3.44 Å, all of the Cr–Cr pairs at 4.97 Å and half of the Cr–Ni pairs at 5.63 Å", "energy_meV_per_magnetic_atom": -54}, {"order": "spins opposed in none of the Ni–Ni pairs at 3.10 Å, all of the Cr–Ni pairs at 3.44 Å, none of the Cr–Cr pairs at 4.97 Å and none of the Cr–Ni pairs at 5.63 Å", "energy_meV_per_magnetic_atom": -54}, {"order": "spins opposed in all of the Ni–Ni pairs at 3.10 Å, half of the Cr–Ni pairs at 3.44 Å, all of the Cr–Cr pairs at 4.97 Å and half of the Cr–Ni pairs at 5.63 Å", "energy_meV_per_magnetic_atom": -33}, {"order": "parallel spins", "energy_meV_per_magnetic_atom": 0}]}, "structure": {"cell": {"a": 13.877, "b": 6.205, "c": 7.295}, "sites": [["Mg", "4c", 0.2249, 0.25, 0.0771], ["Ni", "4a", 0, 0, 0], ["Cr", "4c", 0.1172, 0.25, 0.6466], ["P", "4c", 0.3045, 0.25, 0.6159], ["P", "4c", 0.4321, 0.25, 0.1473], ["O", "4c", 0.0132, 0.25, 0.4907], ["O", "4c", 0.0542, 0.25, 0.8492], ["O", "4c", 0.2272, 0.25, 0.4636], ["O", "4c", 0.2399, 0.25, 0.7932], ["O", "4c", 0.4762, 0.25, 0.3373], ["O", "8d", 0.1383, 0.5612, 0.6232], ["O", "8d", 0.1385, 0.5376, 0.1106]], "relaxed_in": "r²SCAN+U (U = 2.4 eV on Ni and 1 eV on Cr)", "starting_structure": "a calculated one from the Materials Project"}, "ground_state": {"method": "r²SCAN+U", "program": "dft", "energy_above_hull_meV_per_atom": 52}, "notes_on_the_results": {"notes": ["By their coarse meshes of k-points, the list's energies can be several meV off.", "Spins are parallel out to 3.10 Å, and opposed in all of the Cr–Ni pairs at 3.42 Å.", "This is the lowest state found from 37 collinear starts. The list's distances and energies, per Ni or Cr atom, are from rougher runs with fewer k-points, on the structure relaxed from parallel spins. With the two compared states relaxed and with the full k-points, this state lies 60 meV per Ni or Cr atom below parallel spins. The list leaves out further states, from −44 up.", "The electrons with a U may settle in several states, and this is the lowest that a search found in this cell."]}}